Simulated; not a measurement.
{"formula": "CoAlPaO6", "space_group": "P312", "property": "refractive index and optical absorption", "method": {"name": "r²SCAN+U by independent particles, moved to HSE06's gap, without excitons, local fields, phonons or spin–orbit coupling", "program": "dft", "known_error": "We have no test on magnets, and in our tests on 54 other crystals with direct gaps over 1.2 eV, it missed the refractive index measured below the gap by 3% on average."}, "notes": ["In a magnet one shift for all transitions is crude, and those within an ion's own shell, which colour many such crystals, are missing. If p, d or f levels of Pa form a band edge, spin–orbit coupling mixes them, which can brighten a weak or forbidden transition, though not one that parity forbids. r²SCAN+U misplaces the f levels of Pa, so the transitions from or to them are unreliable.", "The onsets share the error of HSE06's gap. In our tests on 44 magnetic insulators of 3d metals, HSE06 missed the measured gap, mostly an edge of absorption, by 0.7 eV on average, and was usually too wide.", "The remaining notes are on the crystal's structure and ground state.", "Few compounds of Pa have been made, so a missing competing phase is likelier than usual.", "In our tests on oxides, the gap in r²SCAN with a U missed measured ones by 0.5 eV on average, and was about as often too wide as too narrow.", "r²SCAN+U can choose the wrong magnetic order, or give one to a crystal that really has none."], "caution": "Some of these results are doubtful; see the notes after them.", "structure": {"cell": {"a": 4.873, "c": 4.733}, "sites": [["Co", "1a", 0, 0, 0], ["Al", "1c", "1/3", "2/3", 0], ["Pa", "1f", "2/3", "1/3", 0.5], ["O", "6l", 0.0228, 0.3305, 0.7815]], "relaxed_in": "r²SCAN+U (U = 2.3 eV on Co)", "starting_structure": "a calculated one from the Alexandria database"}, "values": {"refractive_index_at_long_wavelengths": 2.39, "electronic_permittivity": 5.69, "refractive_index_at_589_nm": 2.55, "refractive_index_at_589_nm_by_polarisation": {"across c": 2.57, "along c": 2.53}, "birefringence_at_long_wavelengths": 0.02, "birefringence_at_589_nm": 0.033, "abbe_number": 9.1, "onset_of_direct_absorption_at_1_per_μm_eV": 2.9, "onset_above_band_gap_eV": 0.07, "onset_of_direct_absorption_at_10_per_μm_eV": 3.2, "direct_absorption_at_589_nm_per_μm": 0, "efficiency_of_an_ideal_solar_cell_0.5_μm_thick_by_direct_absorption_percent": 5.5}, "ground_state": {"method": "r²SCAN+U", "program": "dft", "energy_above_hull_meV_per_atom": 61, "magnetic_order": "antiferromagnetic"}, "notes_on_the_results": {"notes": ["Every transition is moved up by 1.13 eV, which makes the least direct gap 2.89 eV, as in HSE06. The band gap in HSE06 is 2.82 eV, and without phonons nothing is absorbed between the two.", "The transition across r²SCAN+U's least direct gap is weak: its Kane energy 2|p|²/m is 0.03 eV, as a mean over polarisations (0.04 across c and 0.00 along c). No transition at that point up to 3.0 eV higher has a mean Kane energy of 1 eV.", "The polarisations' onsets lie close together: their spread, from where one reaches 1 per μm to where all do, is 0.05 eV.", "Up to 10 eV, the mean ε₂, smoothed by 0.1 eV, has peaks of 6.3 at 4.7 eV and 5.1 at 7.4 eV.", "Sunlight (AM1.5G) offers 2.9 mA/cm² above the band gap of 2.82 eV, of which a film 500 nm thick on a mirror, with no reflection at its front, absorbs 2.4 by direct transitions. With only the radiative loss of a perfect absorber with that gap, a film's efficiency would be 5.5%.", "The order of its spins splits polarisations that the given structure makes alike, so the spread of the onsets is unsure, and the birefringence may owe something to that order."]}, "run_times": {"this_property": ["HSE06 single point with band energies (18 atoms, 36 k-points, bands at 6 k-points, spin-polarised): 5.9 min on 16 vCPUs (Intel Xeon).", "r²SCAN+U single point with independent-particle optics, 2 runs (18 atoms, 256 k-points, spin-polarised): 89 s (1 k-point for the optics, 59 empty bands) and 99 min (81 empty bands, k·p interpolation between the k-points) on 16 vCPUs (Intel Xeon).", "Together these used 28 vCPU-hours."]}}